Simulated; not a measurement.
{"material": "amorphous Hf₀.₇Ta₀.₃O₁.₈₄N₀.₂ on GaN", "family": "amorphous insulators on GaN and silicon carbide", "design": {"channel": "GaN", "host": "Hf", "guest": "Ta", "share": 0.3, "nitrogen": 0.1}, "what": "one periodic stack of amorphous Hf₀.₇Ta₀.₃O₁.₈₄N₀.₂ and GaN(0001), with two interfaces", "formula": "Ga120Hf24Ta10H18N128O70", "method": "Quenched from the melt with the learned potential PET-MAD, and partly relaxed in r²SCAN with the channel's inner planes held. The barriers use this stack's line-up, HSE06 edges for the channel, and dielectric-dependent PBE0 edges for the vibrating glass. The channel is two mirrored halves, whose backs are capped with hydrogen and face each other across a gap.", "check_against_measurements": {"summary": "Barriers for holes were compared with 18 photoemission values from three groups, mostly of simple oxides on GaN. A change of insulator within one group's values was 0.63 eV off, against 1.03 eV for predicting no change, but among the metal oxides alone it was hardly better than predicting no change. Barriers for electrons failed the same check (1.6 eV off, no better than no change), and oxynitrides, the interface's own dipole and the other properties are unchecked.", "properties": {"barrier for holes": {"bar": "missed, with an error in a change of 0.63 eV, where 0.5 was allowed and predicting no change gives 1.03", "least_change_taken_as_resolved": "0.65 eV"}}, "failed": {"barrier for electrons": "an error in a change of 1.63 eV, against a bar of 0.50 and 1.60 for predicting no change"}}, "known_limit": "Against 12 measured cases on GaN and SiC, ten of this method's conduction edges were within about 0.8 eV, as often high as low. MgO's was about 3 eV too low, and that of an oxide of Al and Ti 1.5 eV too high. So a change in the barrier for electrons between insulators was no better than predicting none.", "caveats": ["By our own rule, a cell is partly crystallised if its cations' strongest Bragg peak is over half a perfect crystal's. Glassy ones have 0.15 to 0.4 of it, and some lie between.", "The hybrid's gaps of these glasses can miss those of real films by about 2 eV either way. Silica's is 9.9 eV against a measured 8.9 (Afanas'ev and Stesmans, 2000), and MgO's barriers on GaN are 2.3 eV for holes and 0.1 for electrons, against a measured 1.2 and 2.8 (Supardan and colleagues, 2019)."], "against_photoemission": "This very pair wasn't compared. In the check's HfO₂ on GaN, the barrier for holes is 0.31 eV above the median of 2 series of measurements (whose values span 1.3 eV). Nitrogen moves the valence edge, and this design may miss by another amount.", "quench_ps": 13.8, "partly_crystallised": false, "strongest_bragg_peak_of_the_cations": 0.27, "barriers_ev": {"electrons": 0.968, "holes": 1.092}, "r2scan_gap_at_one_k_point_ev": 2.407, "largest_force_left_ev_angstrom": 0.09, "structure_from_learned_potential": {"lattice_angstrom": [[9.567, 5.524, 0.0], [-9.567, 5.524, 0.0], [0.0, 0.0, 44.39]], "sites_fractional": [["Ga", 0.9915, 0.4982, 0.6304], ["Ga", 0.1671, 0.8371, 0.634], ["Ga", 0.9968, 0.9986, 0.6307], ["Ga", 0.1653, 0.3342, 0.6315], ["Ga", 0.3338, 0.6685, 0.6315], ["Ga", 0.3317, 0.1648, 0.6324], ["Ga", 0.4939, 0.4997, 0.6307], ["Ga", 0.665, 0.8358, 0.6334], ["Ga", 0.4948, 0.9959, 0.6327], ["Ga", 0.6595, 0.3363, 0.6327], ["Ga", 0.835, 0.6725, 0.6325], ["Ga", 0.8295, 0.1655, 0.6302], ["N", 0.1633, 0.6669, 0.6186], ["N", 0.3316, 0.9997, 0.6176], ["N", 0.1671, 0.1674, 0.6177], ["N", 0.3278, 0.5012, 0.6168], ["N", 0.4987, 0.8338, 0.6171], ["N", 0.4946, 0.3321, 0.617], ["N", 0.6651, 0.668, 0.6189], ["N", 0.8292, 0.9979, 0.6165], ["N", 0.6609, 0.1679, 0.6193], ["N", 0.8262, 0.5008, 0.6174], ["N", 0.0015, 0.834, 0.6171], ["N", 0.9971, 0.3343, 0.6171], ["Ga", 0.1666, 0.6675, 0.5741], ["Ga", 0.3329, 0.9997, 0.5739], ["Ga", 0.1673, 0.1668, 0.5737], ["Ga", 0.3323, 0.5002, 0.5732], ["Ga", 0.5003, 0.8336, 0.5736], ["Ga", 0.4992, 0.3327, 0.5735], ["Ga", 0.6669, 0.6673, 0.5742], ["Ga", 0.8325, 0.9991, 0.5732], ["Ga", 0.6654, 0.1668, 0.5742], ["Ga", 0.832, 0.5003, 0.5736], ["Ga", 0.0006, 0.8332, 0.5736], ["Ga", 0.0001, 0.3337, 0.5733], ["N", 0.0, 0.5, 0.5591], ["N", 0.1667, 0.8333, 0.5591], ["N", 0.0, 0.0, 0.5591], ["N", 0.1667, 0.3333, 0.5591], ["N", 0.3333, 0.6667, 0.5591], ["N", 0.3333, 0.1667, 0.5591], ["N", 0.5, 0.5, 0.5591], ["N", 0.6667, 0.8333, 0.5591], ["N", 0.5, 0.0, 0.5591], ["N", 0.6667, 0.3333, 0.5591], ["N", 0.8333, 0.6667, 0.5591], ["N", 0.8333, 0.1667, 0.5591], ["Ga", 0.0, 0.5, 0.5151], ["Ga", 0.1667, 0.8333, 0.5151], ["Ga", 0.0, 0.0, 0.5151], ["Ga", 0.1667, 0.3333, 0.5151], ["Ga", 0.3333, 0.6667, 0.5151], ["Ga", 0.3333, 0.1667, 0.5151], ["Ga", 0.5, 0.5, 0.5151], ["Ga", 0.6667, 0.8333, 0.5151], ["Ga", 0.5, 0.0, 0.5151], ["Ga", 0.6667, 0.3333, 0.5151], ["Ga", 0.8333, 0.6667, 0.5151], ["Ga", 0.8333, 0.1667, 0.5151], ["N", 0.1667, 0.6667, 0.5006], ["N", 0.3333, 1.0, 0.5006], ["N", 0.1667, 0.1667, 0.5006], ["N", 0.3333, 0.5, 0.5006], ["N", 0.5, 0.8333, 0.5006], ["N", 0.5, 0.3333, 0.5006], ["N", 0.6667, 0.6667, 0.5006], ["N", 0.8333, 1.0, 0.5006], ["N", 0.6667, 0.1667, 0.5006], ["N", 0.8333, 0.5, 0.5006], ["N", 0.0, 0.8333, 0.5006], ["N", 1.0, 0.3333, 0.5006], ["Ga", 0.1667, 0.6667, 0.4565], ["Ga", 0.3333, 1.0, 0.4565], ["Ga", 0.1667, 0.1667, 0.4565], ["Ga", 0.3333, 0.5, 0.4565], ["Ga", 0.5, 0.8333, 0.4565], ["Ga", 0.5, 0.3333, 0.4565], ["Ga", 0.6667, 0.6667, 0.4565], ["Ga", 0.8333, 1.0, 0.4565], ["Ga", 0.6667, 0.1667, 0.4565], ["Ga", 0.8333, 0.5, 0.4565], ["Ga", 0.0, 0.8333, 0.4565], ["Ga", 1.0, 0.3333, 0.4565], ["N", 0.0, 0.5, 0.4421], ["N", 0.1667, 0.8333, 0.4421], ["N", 0.0, 0.0, 0.4421], ["N", 0.1667, 0.3333, 0.4421], ["N", 0.3333, 0.6667, 0.4421], ["N", 0.3333, 0.1667, 0.4421], ["N", 0.5, 0.5, 0.4421], ["N", 0.6667, 0.8333, 0.4421], ["N", 0.5, 0.0, 0.4421], ["N", 0.6667, 0.3333, 0.4421], ["N", 0.8333, 0.6667, 0.4421], ["N", 0.8333, 0.1667, 0.4421], ["Ga", 0.0, 0.5, 0.398], ["Ga", 0.1667, 0.8333, 0.398], ["Ga", 0.0, 0.0, 0.398], ["Ga", 0.1667, 0.3333, 0.398], ["Ga", 0.3333, 0.6667, 0.398], ["Ga", 0.3333, 0.1667, 0.398], ["Ga", 0.5, 0.5, 0.398], ["Ga", 0.6667, 0.8333, 0.398], ["Ga", 0.5, 0.0, 0.398], ["Ga", 0.6667, 0.3333, 0.398], ["Ga", 0.8333, 0.6667, 0.398], ["Ga", 0.8333, 0.1667, 0.398], ["N", 0.1667, 0.6667, 0.3836], ["N", 0.3333, 1.0, 0.3836], ["N", 0.1667, 0.1667, 0.3836], ["N", 0.3333, 0.5, 0.3836], ["N", 0.5, 0.8333, 0.3836], ["N", 0.5, 0.3333, 0.3836], ["N", 0.6667, 0.6667, 0.3836], ["N", 0.8333, 1.0, 0.3836], ["N", 0.6667, 0.1667, 0.3836], ["N", 0.8333, 0.5, 0.3836], ["N", 0.0, 0.8333, 0.3836], ["N", 1.0, 0.3333, 0.3836], ["H", 0.3333, 1.0, 0.3606], ["H", 0.1667, 0.1667, 0.3606], ["H", 0.3333, 0.5, 0.3606], ["H", 0.5, 0.8333, 0.3606], ["H", 0.6667, 0.6667, 0.3606], ["H", 0.6667, 0.1667, 0.3606], ["H", 0.8333, 0.5, 0.3606], ["H", 0.0, 0.8333, 0.3606], ["H", 1.0, 0.3333, 0.3606], ["Ga", 0.9979, 0.4983, 0.9989], ["Ga", 0.1683, 0.8294, 0.0066], ["Ga", 0.0033, 0.0004, 0.0009], ["Ga", 0.1686, 0.3352, 0.9988], ["Ga", 0.3264, 0.6676, 0.0027], ["Ga", 0.3358, 0.1733, 0.998], ["Ga", 0.5045, 0.5024, 0.9981], ["Ga", 0.6591, 0.8284, 0.0017], ["Ga", 0.4992, 0.9975, 0.9985], ["Ga", 0.6697, 0.3329, 0.9979], ["Ga", 0.832, 0.6702, 0.9992], ["Ga", 0.8374, 0.1663, 0.9991], ["N", 0.1561, 0.6598, 0.0174], ["N", 0.3336, 0.0025, 0.013], ["N", 0.1707, 0.1701, 0.0145], ["N", 0.3348, 0.5018, 0.0132], ["N", 0.4967, 0.8351, 0.0159], ["N", 0.5044, 0.3348, 0.0136], ["N", 0.6654, 0.6657, 0.0153], ["N", 0.8319, 0.9964, 0.0137], ["N", 0.6677, 0.1646, 0.0132], ["N", 0.8315, 0.5017, 0.0129], ["N", 0.0022, 0.8334, 0.0147], ["N", 0.0025, 0.3339, 0.0142], ["Ga", 0.1648, 0.6643, 0.0603], ["Ga", 0.3352, 0.0024, 0.0584], ["Ga", 0.1681, 0.1679, 0.0582], ["Ga", 0.3339, 0.4995, 0.0578], ["Ga", 0.5, 0.8343, 0.0591], ["Ga", 0.5014, 0.3342, 0.0576], ["Ga", 0.666, 0.6658, 0.0586], ["Ga", 0.833, 0.9999, 0.0581], ["Ga", 0.6672, 0.1668, 0.0576], ["Ga", 0.8329, 0.5, 0.0575], ["Ga", 0.9988, 0.833, 0.0591], ["Ga", 0.0009, 0.3336, 0.058], ["N", 0.0, 0.5, 0.0729], ["N", 0.1667, 0.8333, 0.0729], ["N", 0.0, 0.0, 0.0729], ["N", 0.1667, 0.3333, 0.0729], ["N", 0.3333, 0.6667, 0.0729], ["N", 0.3333, 0.1667, 0.0729], ["N", 0.5, 0.5, 0.0729], ["N", 0.6667, 0.8333, 0.0729], ["N", 0.5, 0.0, 0.0729], ["N", 0.6667, 0.3333, 0.0729], ["N", 0.8333, 0.6667, 0.0729], ["N", 0.8333, 0.1667, 0.0729], ["Ga", 0.0, 0.5, 0.117], ["Ga", 0.1667, 0.8333, 0.117], ["Ga", 0.0, 0.0, 0.117], ["Ga", 0.1667, 0.3333, 0.117], ["Ga", 0.3333, 0.6667, 0.117], ["Ga", 0.3333, 0.1667, 0.117], ["Ga", 0.5, 0.5, 0.117], ["Ga", 0.6667, 0.8333, 0.117], ["Ga", 0.5, 0.0, 0.117], ["Ga", 0.6667, 0.3333, 0.117], ["Ga", 0.8333, 0.6667, 0.117], ["Ga", 0.8333, 0.1667, 0.117], ["N", 0.1667, 0.6667, 0.1314], ["N", 0.3333, 1.0, 0.1314], ["N", 0.1667, 0.1667, 0.1314], ["N", 0.3333, 0.5, 0.1314], ["N", 0.5, 0.8333, 0.1314], ["N", 0.5, 0.3333, 0.1314], ["N", 0.6667, 0.6667, 0.1314], ["N", 0.8333, 1.0, 0.1314], ["N", 0.6667, 0.1667, 0.1314], ["N", 0.8333, 0.5, 0.1314], ["N", 0.0, 0.8333, 0.1314], ["N", 1.0, 0.3333, 0.1314], ["Ga", 0.1667, 0.6667, 0.1755], ["Ga", 0.3333, 1.0, 0.1755], ["Ga", 0.1667, 0.1667, 0.1755], ["Ga", 0.3333, 0.5, 0.1755], ["Ga", 0.5, 0.8333, 0.1755], ["Ga", 0.5, 0.3333, 0.1755], ["Ga", 0.6667, 0.6667, 0.1755], ["Ga", 0.8333, 1.0, 0.1755], ["Ga", 0.6667, 0.1667, 0.1755], ["Ga", 0.8333, 0.5, 0.1755], ["Ga", 0.0, 0.8333, 0.1755], ["Ga", 1.0, 0.3333, 0.1755], ["N", 0.0, 0.5, 0.1899], ["N", 0.1667, 0.8333, 0.1899], ["N", 0.0, 0.0, 0.1899], ["N", 0.1667, 0.3333, 0.1899], ["N", 0.3333, 0.6667, 0.1899], ["N", 0.3333, 0.1667, 0.1899], ["N", 0.5, 0.5, 0.1899], ["N", 0.6667, 0.8333, 0.1899], ["N", 0.5, 0.0, 0.1899], ["N", 0.6667, 0.3333, 0.1899], ["N", 0.8333, 0.6667, 0.1899], ["N", 0.8333, 0.1667, 0.1899], ["Ga", 0.0, 0.5, 0.234], ["Ga", 0.1667, 0.8333, 0.234], ["Ga", 0.0, 0.0, 0.234], ["Ga", 0.1667, 0.3333, 0.234], ["Ga", 0.3333, 0.6667, 0.234], ["Ga", 0.3333, 0.1667, 0.234], ["Ga", 0.5, 0.5, 0.234], ["Ga", 0.6667, 0.8333, 0.234], ["Ga", 0.5, 0.0, 0.234], ["Ga", 0.6667, 0.3333, 0.234], ["Ga", 0.8333, 0.6667, 0.234], ["Ga", 0.8333, 0.1667, 0.234], ["N", 0.1667, 0.6667, 0.2485], ["N", 0.3333, 1.0, 0.2485], ["N", 0.1667, 0.1667, 0.2485], ["N", 0.3333, 0.5, 0.2485], ["N", 0.5, 0.8333, 0.2485], ["N", 0.5, 0.3333, 0.2485], ["N", 0.6667, 0.6667, 0.2485], ["N", 0.8333, 1.0, 0.2485], ["N", 0.6667, 0.1667, 0.2485], ["N", 0.8333, 0.5, 0.2485], ["N", 0.0, 0.8333, 0.2485], ["N", 1.0, 0.3333, 0.2485], ["H", 0.3333, 1.0, 0.2714], ["H", 0.1667, 0.1667, 0.2714], ["H", 0.3333, 0.5, 0.2714], ["H", 0.5, 0.8333, 0.2714], ["H", 0.6667, 0.6667, 0.2714], ["H", 0.6667, 0.1667, 0.2714], ["H", 0.8333, 0.5, 0.2714], ["H", 0.0, 0.8333, 0.2714], ["H", 1.0, 0.3333, 0.2714], ["Ta", 0.2623, 0.8868, 0.8796], ["O", 0.6944, 0.6198, 0.9002], ["O", 0.359, 0.1588, 0.6752], ["O", 0.9765, 0.7409, 0.789], ["Ta", 0.0328, 0.1514, 0.9331], ["O", 0.6478, 0.3731, 0.6743], ["O", 0.7206, 0.4955, 0.7882], ["O", 0.8382, 0.5477, 0.8421], ["Hf", 0.8588, 0.3347, 0.9313], ["Hf", 0.5045, 0.8261, 0.7027], ["Ta", 0.7431, 0.0372, 0.8955], ["O", 0.9922, 0.5085, 0.7765], ["O", 0.4562, 0.5367, 0.779], ["Hf", 0.6205, 0.0487, 0.7673], ["Hf", 0.6288, 0.6674, 0.7486], ["O", 0.0873, 0.482, 0.894], ["N", 0.179, 0.8481, 0.6775], ["O", 0.6577, 0.1411, 0.9072], ["Ta", 0.3532, 0.0106, 0.7034], ["O", 0.4307, 0.6832, 0.84], ["O", 0.7247, 0.7602, 0.7887], ["O", 0.6091, 0.7991, 0.9611], ["O", 0.6092, 0.2932, 0.8454], ["O", 0.609, 0.8533, 0.9061], ["Hf", 0.284, 0.5029, 0.7485], ["O", 0.8723, 0.1821, 0.9579], ["O", 0.8122, 0.4445, 0.8958], ["O", 0.3386, 0.0363, 0.905], ["O", 0.8411, 0.1566, 0.6711], ["O", 0.4874, 0.9942, 0.9559], ["O", 0.6831, 0.3036, 0.9557], ["O", 0.8416, 0.8088, 0.7328], ["Hf", 0.0149, 0.8641, 0.7023], ["O", 0.1135, 0.3529, 0.7742], ["O", 0.3595, 0.4343, 0.8804], ["O", 0.5042, 0.8867, 0.7925], ["O", 0.5577, 0.1632, 0.7938], ["N", 0.1776, 0.1946, 0.9055], ["O", 0.9799, 0.4793, 0.9581], ["Hf", 0.1199, 0.7109, 0.7625], ["O", 0.2357, 0.8535, 0.7957], ["O", 0.1112, 0.4649, 0.7226], ["Hf", 0.0968, 0.4595, 0.8115], ["Hf", 0.7511, 0.3551, 0.8107], ["N", 0.8808, 0.1475, 0.7322], ["O", 0.5167, 0.3328, 0.9033], ["O", 0.3747, 0.2071, 0.9569], ["Ta", 0.7836, 0.6553, 0.814], ["O", 0.0665, 0.7634, 0.8815], ["O", 0.3311, 0.68, 0.6738], ["O", 0.3106, 0.3424, 0.7314], ["Ta", 0.8663, 0.9804, 0.7523], ["O", 0.2899, 0.7162, 0.9663], ["N", 0.1957, 0.9463, 0.7323], ["Hf", 0.4375, 0.5084, 0.8244], ["O", 0.9128, 0.8457, 0.8345], ["O", 0.46, 0.6378, 0.7247], ["O", 0.0487, 0.0666, 0.7274], ["Hf", 0.1539, 0.6509, 0.6932], ["O", 0.5125, 0.5015, 0.9569], ["Hf", 0.858, 0.9914, 0.8248], ["Ta", 0.941, 0.3371, 0.7471], ["O", 0.8318, 0.7223, 0.9603], ["O", 0.4684, 0.9675, 0.6745], ["O", 0.9984, 0.666, 0.7228], ["O", 0.7838, 0.027, 0.7868], ["O", 0.2766, 0.1091, 0.7914], ["O", 0.8616, 0.6925, 0.6747], ["Hf", 0.3615, 0.3884, 0.9278], ["O", 0.9206, 0.3768, 0.8347], ["N", 0.6262, 0.5703, 0.8418], ["O", 0.2197, 0.0361, 0.8481], ["O", 0.2612, 0.63, 0.7845], ["O", 0.0281, 0.1433, 0.8395], ["O", 0.2729, 0.7353, 0.7302], ["Hf", 0.4231, 0.1448, 0.8261], ["O", 0.0377, 0.0273, 0.9606], ["N", 0.9909, 0.9986, 0.6728], ["O", 0.798, 0.2522, 0.7786], ["Hf", 0.1021, 0.9283, 0.8094], ["O", 0.4227, 0.186, 0.7289], ["Ta", 0.6609, 0.4648, 0.8777], ["O", 0.6386, 0.8385, 0.6741], ["Hf", 0.8116, 0.5159, 0.6993], ["O", 0.1367, 0.3071, 0.6729], ["N", 0.3294, 0.7775, 0.8961], ["O", 0.5018, 0.9954, 0.7289], ["Hf", 0.4715, 0.3599, 0.6999], ["O", 0.3671, 0.5819, 0.9222], ["Hf", 0.7299, 0.7648, 0.9315], ["Ta", 0.3495, 0.7794, 0.8182], ["O", 0.3955, 0.9486, 0.8436], ["O", 0.382, 0.3034, 0.8321], ["Hf", 0.9969, 0.5639, 0.8692], ["O", 0.9717, 0.5113, 0.6722], ["O", 0.9214, 0.2107, 0.9039], ["O", 0.222, 0.4166, 0.8371], ["O", 0.0033, 0.0079, 0.7842], ["Hf", 0.2405, 0.1401, 0.7495], ["Hf", 0.2848, 0.5766, 0.88], ["Hf", 0.2108, 0.2347, 0.8607], ["O", 0.657, 0.8767, 0.7406], ["Hf", 0.4331, 0.7865, 0.9361], ["O", 0.6437, 0.5183, 0.723], ["Hf", 0.4996, 0.1625, 0.9326], ["Ta", 0.9872, 0.1538, 0.6908], ["N", 0.172, 0.642, 0.8405], ["O", 0.4465, 0.4669, 0.67], ["O", 0.7345, 0.0121, 0.854], ["O", 0.8638, 0.9648, 0.9152], ["O", 0.823, 0.3719, 0.7242], ["O", 0.1799, 0.323, 0.9562]]}, "structure_after_r2scan": {"lattice_angstrom": [[9.567, 5.524, 0.0], [-9.567, 5.524, 0.0], [0.0, 0.0, 44.39]], "sites_fractional": [["Ga", 0.9928, 0.4972, 0.6304], ["Ga", 0.1676, 0.8377, 0.6339], ["Ga", 0.9969, 0.9983, 0.6304], ["Ga", 0.1659, 0.3332, 0.6317], ["Ga", 0.3359, 0.6677, 0.6312], ["Ga", 0.3333, 0.1628, 0.6335], ["Ga", 0.4939, 0.4971, 0.6315], ["Ga", 0.6654, 0.8341, 0.6333], ["Ga", 0.4945, 0.9944, 0.6331], ["Ga", 0.6613, 0.3351, 0.6327], ["Ga", 0.8352, 0.6716, 0.6326], ["Ga", 0.8294, 0.1638, 0.6301], ["N", 0.1648, 0.6667, 0.6187], ["N", 0.3328, 0.9991, 0.6176], ["N", 0.1691, 0.1672, 0.618], ["N", 0.3291, 0.4997, 0.617], ["N", 0.4999, 0.8336, 0.6171], ["N", 0.4957, 0.3304, 0.6174], ["N", 0.6647, 0.6657, 0.619], ["N", 0.8292, 0.9973, 0.6163], ["N", 0.6612, 0.1664, 0.6193], ["N", 0.8276, 0.5003, 0.6176], ["N", 0.0012, 0.8332, 0.6171], ["N", 0.9977, 0.333, 0.6172], ["Ga", 0.1668, 0.6675, 0.5742], ["Ga", 0.3331, 0.9999, 0.5739], ["Ga", 0.1679, 0.167, 0.5739], ["Ga", 0.3326, 0.4999, 0.5733], ["Ga", 0.5005, 0.8338, 0.5736], ["Ga", 0.4991, 0.3324, 0.5738], ["Ga", 0.6667, 0.667, 0.5744], ["Ga", 0.8324, 0.9989, 0.5731], ["Ga", 0.6651, 0.1665, 0.5743], ["Ga", 0.832, 0.5002, 0.5736], ["Ga", 0.0006, 0.8331, 0.5736], ["Ga", 0.0002, 0.3335, 0.5734], ["N", 0.0, 0.5, 0.5591], ["N", 0.1667, 0.8333, 0.5591], ["N", 0.0, 0.0, 0.5591], ["N", 0.1667, 0.3333, 0.5591], ["N", 0.3333, 0.6667, 0.5591], ["N", 0.3333, 0.1667, 0.5591], ["N", 0.5, 0.5, 0.5591], ["N", 0.6667, 0.8333, 0.5591], ["N", 0.5, 0.0, 0.5591], ["N", 0.6667, 0.3333, 0.5591], ["N", 0.8333, 0.6667, 0.5591], ["N", 0.8333, 0.1667, 0.5591], ["Ga", 0.0, 0.5, 0.5151], ["Ga", 0.1667, 0.8333, 0.5151], ["Ga", 0.0, 0.0, 0.5151], ["Ga", 0.1667, 0.3333, 0.5151], ["Ga", 0.3333, 0.6667, 0.5151], ["Ga", 0.3333, 0.1667, 0.5151], ["Ga", 0.5, 0.5, 0.5151], ["Ga", 0.6667, 0.8333, 0.5151], ["Ga", 0.5, 0.0, 0.5151], ["Ga", 0.6667, 0.3333, 0.5151], ["Ga", 0.8333, 0.6667, 0.5151], ["Ga", 0.8333, 0.1667, 0.5151], ["N", 0.1667, 0.6667, 0.5006], ["N", 0.3333, 1.0, 0.5006], ["N", 0.1667, 0.1667, 0.5006], ["N", 0.3333, 0.5, 0.5006], ["N", 0.5, 0.8333, 0.5006], ["N", 0.5, 0.3333, 0.5006], ["N", 0.6667, 0.6667, 0.5006], ["N", 0.8333, 1.0, 0.5006], ["N", 0.6667, 0.1667, 0.5006], ["N", 0.8333, 0.5, 0.5006], ["N", 0.0, 0.8333, 0.5006], ["N", 1.0, 0.3333, 0.5006], ["Ga", 0.1667, 0.6667, 0.4565], ["Ga", 0.3333, 1.0, 0.4565], ["Ga", 0.1667, 0.1667, 0.4565], ["Ga", 0.3333, 0.5, 0.4565], ["Ga", 0.5, 0.8333, 0.4565], ["Ga", 0.5, 0.3333, 0.4565], ["Ga", 0.6667, 0.6667, 0.4565], ["Ga", 0.8333, 1.0, 0.4565], ["Ga", 0.6667, 0.1667, 0.4565], ["Ga", 0.8333, 0.5, 0.4565], ["Ga", 0.0, 0.8333, 0.4565], ["Ga", 1.0, 0.3333, 0.4565], ["N", 0.0, 0.5, 0.4421], ["N", 0.1667, 0.8333, 0.4421], ["N", 0.0, 0.0, 0.4421], ["N", 0.1667, 0.3333, 0.4421], ["N", 0.3333, 0.6667, 0.4421], ["N", 0.3333, 0.1667, 0.4421], ["N", 0.5, 0.5, 0.4421], ["N", 0.6667, 0.8333, 0.4421], ["N", 0.5, 0.0, 0.4421], ["N", 0.6667, 0.3333, 0.4421], ["N", 0.8333, 0.6667, 0.4421], ["N", 0.8333, 0.1667, 0.4421], ["Ga", 0.0, 0.5, 0.398], ["Ga", 0.1667, 0.8333, 0.398], ["Ga", 0.0, 0.0, 0.398], ["Ga", 0.1667, 0.3333, 0.398], ["Ga", 0.3333, 0.6667, 0.398], ["Ga", 0.3333, 0.1667, 0.398], ["Ga", 0.5, 0.5, 0.398], ["Ga", 0.6667, 0.8333, 0.398], ["Ga", 0.5, 0.0, 0.398], ["Ga", 0.6667, 0.3333, 0.398], ["Ga", 0.8333, 0.6667, 0.398], ["Ga", 0.8333, 0.1667, 0.398], ["N", 0.1667, 0.6667, 0.3836], ["N", 0.3333, 1.0, 0.3836], ["N", 0.1667, 0.1667, 0.3836], ["N", 0.3333, 0.5, 0.3836], ["N", 0.5, 0.8333, 0.3836], ["N", 0.5, 0.3333, 0.3836], ["N", 0.6667, 0.6667, 0.3836], ["N", 0.8333, 1.0, 0.3836], ["N", 0.6667, 0.1667, 0.3836], ["N", 0.8333, 0.5, 0.3836], ["N", 0.0, 0.8333, 0.3836], ["N", 1.0, 0.3333, 0.3836], ["H", 0.3333, 1.0, 0.3606], ["H", 0.1667, 0.1667, 0.3606], ["H", 0.3333, 0.5, 0.3606], ["H", 0.5, 0.8333, 0.3606], ["H", 0.6667, 0.6667, 0.3606], ["H", 0.6667, 0.1667, 0.3606], ["H", 0.8333, 0.5, 0.3606], ["H", 0.0, 0.8333, 0.3606], ["H", 1.0, 0.3333, 0.3606], ["Ga", 0.0004, 0.4993, 0.9989], ["Ga", 0.1697, 0.8317, 0.0066], ["Ga", 0.0059, 0.0026, 0.0005], ["Ga", 0.1723, 0.3364, 0.9988], ["Ga", 0.3305, 0.6672, 0.0024], ["Ga", 0.3386, 0.1727, 0.9982], ["Ga", 0.5059, 0.5012, 0.999], ["Ga", 0.6638, 0.8291, 0.0013], ["Ga", 0.5025, 0.9981, 0.9985], ["Ga", 0.6712, 0.333, 0.9983], ["Ga", 0.8346, 0.6712, 0.9991], ["Ga", 0.8405, 0.1672, 0.9992], ["N", 0.1608, 0.6625, 0.0166], ["N", 0.3366, 0.0024, 0.0132], ["N", 0.1735, 0.1711, 0.0144], ["N", 0.3372, 0.5018, 0.0138], ["N", 0.5006, 0.8352, 0.0155], ["N", 0.5063, 0.3339, 0.0141], ["N", 0.6682, 0.6662, 0.0153], ["N", 0.8351, 0.9977, 0.0138], ["N", 0.6706, 0.1652, 0.0133], ["N", 0.8339, 0.5026, 0.013], ["N", 0.0042, 0.8355, 0.0148], ["N", 0.0058, 0.3353, 0.0142], ["Ga", 0.1651, 0.6644, 0.0599], ["Ga", 0.3357, 0.0025, 0.0585], ["Ga", 0.1683, 0.1681, 0.0581], ["Ga", 0.3339, 0.4994, 0.058], ["Ga", 0.5006, 0.8344, 0.0588], ["Ga", 0.5015, 0.3339, 0.0578], ["Ga", 0.6663, 0.666, 0.0585], ["Ga", 0.8332, 0.0, 0.058], ["Ga", 0.6675, 0.1667, 0.0576], ["Ga", 0.833, 0.5002, 0.0575], ["Ga", 0.9989, 0.8334, 0.059], ["Ga", 0.0013, 0.3337, 0.058], ["N", 0.0, 0.5, 0.0729], ["N", 0.1667, 0.8333, 0.0729], ["N", 0.0, 0.0, 0.0729], ["N", 0.1667, 0.3333, 0.0729], ["N", 0.3333, 0.6667, 0.0729], ["N", 0.3333, 0.1667, 0.0729], ["N", 0.5, 0.5, 0.0729], ["N", 0.6667, 0.8333, 0.0729], ["N", 0.5, 0.0, 0.0729], ["N", 0.6667, 0.3333, 0.0729], ["N", 0.8333, 0.6667, 0.0729], ["N", 0.8333, 0.1667, 0.0729], ["Ga", 0.0, 0.5, 0.117], ["Ga", 0.1667, 0.8333, 0.117], ["Ga", 0.0, 0.0, 0.117], ["Ga", 0.1667, 0.3333, 0.117], ["Ga", 0.3333, 0.6667, 0.117], ["Ga", 0.3333, 0.1667, 0.117], ["Ga", 0.5, 0.5, 0.117], ["Ga", 0.6667, 0.8333, 0.117], ["Ga", 0.5, 0.0, 0.117], ["Ga", 0.6667, 0.3333, 0.117], ["Ga", 0.8333, 0.6667, 0.117], ["Ga", 0.8333, 0.1667, 0.117], ["N", 0.1667, 0.6667, 0.1314], ["N", 0.3333, 1.0, 0.1314], ["N", 0.1667, 0.1667, 0.1314], ["N", 0.3333, 0.5, 0.1314], ["N", 0.5, 0.8333, 0.1314], ["N", 0.5, 0.3333, 0.1314], ["N", 0.6667, 0.6667, 0.1314], ["N", 0.8333, 1.0, 0.1314], ["N", 0.6667, 0.1667, 0.1314], ["N", 0.8333, 0.5, 0.1314], ["N", 0.0, 0.8333, 0.1314], ["N", 1.0, 0.3333, 0.1314], ["Ga", 0.1667, 0.6667, 0.1755], ["Ga", 0.3333, 1.0, 0.1755], ["Ga", 0.1667, 0.1667, 0.1755], ["Ga", 0.3333, 0.5, 0.1755], ["Ga", 0.5, 0.8333, 0.1755], ["Ga", 0.5, 0.3333, 0.1755], ["Ga", 0.6667, 0.6667, 0.1755], ["Ga", 0.8333, 1.0, 0.1755], ["Ga", 0.6667, 0.1667, 0.1755], ["Ga", 0.8333, 0.5, 0.1755], ["Ga", 0.0, 0.8333, 0.1755], ["Ga", 1.0, 0.3333, 0.1755], ["N", 0.0, 0.5, 0.1899], ["N", 0.1667, 0.8333, 0.1899], ["N", 0.0, 0.0, 0.1899], ["N", 0.1667, 0.3333, 0.1899], ["N", 0.3333, 0.6667, 0.1899], ["N", 0.3333, 0.1667, 0.1899], ["N", 0.5, 0.5, 0.1899], ["N", 0.6667, 0.8333, 0.1899], ["N", 0.5, 0.0, 0.1899], ["N", 0.6667, 0.3333, 0.1899], ["N", 0.8333, 0.6667, 0.1899], ["N", 0.8333, 0.1667, 0.1899], ["Ga", 0.0, 0.5, 0.234], ["Ga", 0.1667, 0.8333, 0.234], ["Ga", 0.0, 0.0, 0.234], ["Ga", 0.1667, 0.3333, 0.234], ["Ga", 0.3333, 0.6667, 0.234], ["Ga", 0.3333, 0.1667, 0.234], ["Ga", 0.5, 0.5, 0.234], ["Ga", 0.6667, 0.8333, 0.234], ["Ga", 0.5, 0.0, 0.234], ["Ga", 0.6667, 0.3333, 0.234], ["Ga", 0.8333, 0.6667, 0.234], ["Ga", 0.8333, 0.1667, 0.234], ["N", 0.1667, 0.6667, 0.2485], ["N", 0.3333, 1.0, 0.2485], ["N", 0.1667, 0.1667, 0.2485], ["N", 0.3333, 0.5, 0.2485], ["N", 0.5, 0.8333, 0.2485], ["N", 0.5, 0.3333, 0.2485], ["N", 0.6667, 0.6667, 0.2485], ["N", 0.8333, 1.0, 0.2485], ["N", 0.6667, 0.1667, 0.2485], ["N", 0.8333, 0.5, 0.2485], ["N", 0.0, 0.8333, 0.2485], ["N", 1.0, 0.3333, 0.2485], ["H", 0.3333, 1.0, 0.2714], ["H", 0.1667, 0.1667, 0.2714], ["H", 0.3333, 0.5, 0.2714], ["H", 0.5, 0.8333, 0.2714], ["H", 0.6667, 0.6667, 0.2714], ["H", 0.6667, 0.1667, 0.2714], ["H", 0.8333, 0.5, 0.2714], ["H", 0.0, 0.8333, 0.2714], ["H", 1.0, 0.3333, 0.2714], ["Ta", 0.277, 0.8859, 0.8781], ["O", 0.7117, 0.6257, 0.901], ["O", 0.362, 0.1512, 0.6758], ["O", 0.991, 0.7427, 0.7887], ["Ta", 0.0457, 0.1635, 0.9324], ["O", 0.6545, 0.3692, 0.6747], ["O", 0.7343, 0.4963, 0.7887], ["O", 0.8546, 0.5536, 0.8425], ["Hf", 0.8585, 0.3348, 0.9322], ["Hf", 0.5129, 0.8301, 0.7029], ["Ta", 0.7572, 0.0448, 0.8945], ["O", 0.0017, 0.5126, 0.7782], ["O", 0.4658, 0.5348, 0.779], ["Hf", 0.6402, 0.0587, 0.7668], ["Hf", 0.638, 0.6692, 0.748], ["O", 0.1119, 0.4898, 0.8932], ["N", 0.1779, 0.8468, 0.6772], ["O", 0.6664, 0.142, 0.9079], ["Ta", 0.3533, 0.9955, 0.7064], ["O", 0.4462, 0.688, 0.8379], ["O", 0.7323, 0.7556, 0.7887], ["O", 0.6273, 0.8056, 0.9603], ["O", 0.6247, 0.2981, 0.8461], ["O", 0.6283, 0.8596, 0.9054], ["Hf", 0.2981, 0.4937, 0.7497], ["O", 0.8778, 0.1846, 0.9582], ["O", 0.826, 0.4472, 0.896], ["O", 0.3518, 0.0386, 0.9028], ["O", 0.8389, 0.1528, 0.6712], ["O", 0.4918, 0.9926, 0.9561], ["O", 0.6845, 0.3027, 0.9565], ["O", 0.85, 0.8074, 0.7331], ["Hf", 0.0172, 0.8632, 0.7016], ["O", 0.1251, 0.3554, 0.7746], ["O", 0.3823, 0.4422, 0.8781], ["O", 0.5209, 0.8948, 0.791], ["O", 0.5782, 0.1712, 0.794], ["N", 0.192, 0.2071, 0.9049], ["O", 0.9819, 0.4816, 0.9583], ["Hf", 0.1313, 0.7146, 0.7608], ["O", 0.2486, 0.8556, 0.7944], ["O", 0.1335, 0.5012, 0.727], ["Hf", 0.1135, 0.4699, 0.8119], ["Hf", 0.7686, 0.361, 0.8116], ["N", 0.8974, 0.1578, 0.7328], ["O", 0.53, 0.3388, 0.9042], ["O", 0.3769, 0.1965, 0.9574], ["Ta", 0.8011, 0.6589, 0.8136], ["O", 0.0826, 0.7628, 0.8832], ["O", 0.3356, 0.6747, 0.6733], ["O", 0.3161, 0.3361, 0.731], ["Ta", 0.8783, 0.9838, 0.7514], ["O", 0.3021, 0.7038, 0.9646], ["N", 0.1911, 0.9395, 0.7341], ["Hf", 0.4548, 0.5111, 0.825], ["O", 0.9282, 0.8501, 0.8337], ["O", 0.4648, 0.6437, 0.7262], ["O", 0.0538, 0.065, 0.7257], ["Hf", 0.1617, 0.6538, 0.6917], ["O", 0.5126, 0.4934, 0.9584], ["Hf", 0.8739, 0.9958, 0.8244], ["Ta", 0.955, 0.3475, 0.7481], ["O", 0.8416, 0.727, 0.9603], ["O", 0.4687, 0.9615, 0.6747], ["O", 0.004, 0.6655, 0.7225], ["O", 0.7998, 0.0293, 0.7864], ["O", 0.2926, 0.1109, 0.7911], ["O", 0.8632, 0.6903, 0.6746], ["Hf", 0.3763, 0.3956, 0.9264], ["O", 0.9398, 0.3836, 0.8357], ["N", 0.6434, 0.5742, 0.8423], ["O", 0.2334, 0.0384, 0.8474], ["O", 0.2739, 0.6391, 0.7822], ["O", 0.0445, 0.1467, 0.8385], ["O", 0.2979, 0.7832, 0.7244], ["Hf", 0.4406, 0.1491, 0.8256], ["O", 0.0365, 0.0323, 0.9602], ["N", 0.9907, 0.9979, 0.6724], ["O", 0.8186, 0.258, 0.7797], ["Hf", 0.1186, 0.9319, 0.8087], ["O", 0.4221, 0.175, 0.7296], ["Ta", 0.6748, 0.4709, 0.8779], ["O", 0.6426, 0.834, 0.674], ["Hf", 0.8169, 0.516, 0.6997], ["O", 0.1347, 0.3104, 0.6734], ["N", 0.352, 0.7852, 0.8954], ["O", 0.5258, 0.0086, 0.7288], ["Hf", 0.4766, 0.3481, 0.6996], ["O", 0.3912, 0.5893, 0.9203], ["Hf", 0.7539, 0.7804, 0.9302], ["Ta", 0.3653, 0.785, 0.816], ["O", 0.4113, 0.9521, 0.8421], ["O", 0.3979, 0.3059, 0.8314], ["Hf", 0.0123, 0.5652, 0.87], ["O", 0.9774, 0.5114, 0.6722], ["O", 0.9321, 0.2212, 0.9045], ["O", 0.2369, 0.4205, 0.8363], ["O", 0.021, 0.0115, 0.7825], ["Hf", 0.2406, 0.1343, 0.75], ["Hf", 0.3053, 0.5852, 0.8785], ["Hf", 0.2262, 0.2387, 0.8598], ["O", 0.6722, 0.882, 0.7399], ["Hf", 0.4495, 0.7898, 0.9357], ["O", 0.648, 0.5157, 0.7231], ["Hf", 0.5032, 0.1605, 0.9323], ["Ta", 0.9871, 0.1532, 0.6904], ["N", 0.1889, 0.6514, 0.8403], ["O", 0.446, 0.4553, 0.6707], ["O", 0.752, 0.0217, 0.8529], ["O", 0.8837, 0.9779, 0.9126], ["O", 0.8337, 0.3752, 0.7249], ["O", 0.1894, 0.3285, 0.9562]]}, "definitions": "The barrier for holes is the channel's valence edge less the insulator's, and that for electrons is the insulator's conduction edge less the channel's. By our own rule, the glass's valence edge passes over one filled level for every 20 anions, which in oxides usually puts it 0.2 to 0.7 eV under the highest, and with nitrogen can put it further. Its conduction edge passes over up to as many empty levels that are spread over fewer than ten atoms.", "run_times": ["r²SCAN and HSE06 on the channel's crystal (4 atoms): 11 s on 16 vCPUs (Intel Xeon).", "melt, quench and vibrations of the glass with PET-MAD, 6 runs (101 atoms): 1,751 to 3,455 s each on 4 vCPUs (AMD EPYC).", "r²SCAN relaxation of the glass in the DFT code, 6 runs (101 atoms): 184 to 347 s each on 16 vCPUs (Intel Xeon).", "levels of the glass in the DFT code, once with HSE06 and twice with dielectric-dependent PBE0, 6 runs (101 atoms): 477 to 1,176 s each on 16 vCPUs (Intel Xeon).", "melt and quench of the insulator on the channel with PET-MAD, 10 runs (280 atoms): 1,127 to 1,305 s each on 16 vCPUs (AMD EPYC).", "r²SCAN relaxation of the stack in the DFT code, 10 runs (370 atoms): 447 to 1,596 s each on 16 vCPUs (Intel Xeon)."]}